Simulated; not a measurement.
{"formula": "NdYbS3", "space_group": "Cmcm", "property": "electronic permittivity and Born charges", "method": {"name": "HSE06 perturbation theory, with the ions held, on the structure from r²SCAN, in its magnetic order and averaged over that order's domains", "program": "our DFT code", "known_error": "In our tests of HSE06 on 15 magnetic insulators, beside four in which it gave no value or didn't finish, the electronic permittivity was typically 6% from the measured one, and no crystal's mean error was much over 10%, except in two compounds of Eu, whose values were 20 and 51% too high, but no tested crystal had 4f in the core."}, "notes": ["HSE06, or a U, can also open a gap in a crystal that is really a metal, and an insulator's response then doesn't apply to it.", "The structure's stability wasn't tested in HSE06.", "The remaining notes are on the crystal's structure and ground state.", "Nd is calculated as trivalent, with its 4f electrons held in the core, so their moment and levels are left out. Its PAW file is pslibrary's, regenerated with an added f projector that was set by agreement with VASP.", "r²SCAN binds trivalent Yb too weakly, by about 0.6 eV for each Yb atom beyond its usual error, and divalent YbCl₂ by 0.4, in our tests against measurement. It also puts Yb's filled 4f levels too high, which narrows the gap of a compound of divalent Yb or closes it.", "The ground state's values with spin–orbit coupling are our DFT code's without it, plus the changes that VASP finds in r²SCAN, since our DFT code can't add it with our PAW files that hold 4f electrons in the core.", "r²SCAN can give a metal moments that are too large, or that the real one lacks, and can choose the wrong order."], "caution": "Some of these results are doubtful; see the notes after them.", "values": {"electronic_permittivity": null, "refractive_index": null, "principal_refractive_indices": null, "birefringence": null, "reflectance_below_the_gap": null, "electronic_polarisability_Å3_per_formula_unit": null, "electronic_permittivity_tensor": null, "born_charges_e": null}, "structure": {"cell": {"a": 3.894, "b": 12.595, "c": 9.509}, "sites": [["Nd", "4c", 0, 0.2526, 0.25], ["Yb", "4a", 0, 0, 0], ["S", "4c", 0, 0.9128, 0.25], ["S", "8f", 0, 0.3569, 0.5654]], "relaxed_in": "r²SCAN", "starting_structure": "a calculated one from the Materials Project"}, "ground_state": {"method": "r²SCAN", "program": "our DFT code", "energy_above_hull_meV_per_atom": 19, "magnetic_order_without_the_4f_moments_of_Nd": "antiferromagnetic"}, "notes_on_the_results": {"notes": ["The numbers that follow are only as calculated, and are too unsure to count as results. The response to a field didn't converge with the k-points of our usual mesh, and a run on a finer one gave no result.", "Electronic permittivity ε∞, with the ions held: 6.59 along a, 6.21 along b and 6.22 along c, with a mean of 6.34. Well below the gap and above the vibrations, the mean gives a refractive index of 2.518, and the birefringence is 0.073.", "Born charges in e, as means over directions: Nd +3.98, Yb +3.85 (principal values +3.24, +4.07 and +4.25), S1 −2.56 (principal values −2.88, −2.64 and −2.17), S2 −2.63 (principal values −3.15, −3.00 and −1.75).", "The crystal has no gap in r²SCAN, and a separate run found one of 1.62 eV in HSE06. That gap is without spin–orbit coupling, which could narrow or close it.", "Where the gap without exact exchange is narrow or closed, as it is here, HSE06's electronic permittivity can be far off.", "The remaining notes are on the crystal's structure and ground state.", "With an open 4f shell on Yb, the crystal may really have a gap: in our tests r²SCAN left none in NaYbS₂, to which HSE06 gave 2.2 eV."]}, "run_times": {"this_property": ["Our DFT code, HSE06 single point (20 atoms, 20 k-points, spin-polarised): 55 min on 16 vCPUs (AMD EPYC).", "Our DFT code, HSE06 DFPT permittivity and Born charges with their ground state, with its SCF unconverged (20 atoms, 20 k-points, spin-polarised): 83 s on 32 vCPUs (AMD EPYC).", "Our DFT code, HSE06 DFPT permittivity and Born charges with their ground state (20 atoms, 20 k-points, spin-polarised): 2.5 h on 32 vCPUs (AMD EPYC).", "Our DFT code, PBEsol+U single point, 2 runs: 32 s (10 atoms, 432 k-points) and 4.3 min (20 atoms, 20 k-points, spin-polarised) on 4 vCPUs (AMD EPYC).", "Our DFT code, PBEsol+U single point (20 atoms, 240 k-points): 38 s on 16 vCPUs (AMD EPYC).", "Our DFT code, PBEsol+U single point with band energies (10 atoms, 432 k-points, bands at 168 k-points): 20 s on 16 vCPUs (AMD EPYC).", "Our DFT code, HSE06 DFPT permittivity and Born charges with their ground state, unfinished (20 atoms, 81 k-points, spin-polarised): 13 h on 32 vCPUs (AMD EPYC).", "Together these used 498 vCPU-hours."]}}